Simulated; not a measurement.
{"formula": "Ce3ZnAlS7", "space_group": "P6_3", "property": "lattice thermal conductivity", "of": {"temperature_K": 300}, "method": {"name": "the phonons' Boltzmann equation with three-phonon, four-phonon and isotope scattering but none by spins, and wave-like tunnelling between branches, on forces from r²SCAN", "program": "The DFT code, phono3py 4.13 and FourPhonon 1.3, with our own scripts for the force constants", "known_error": "In our test of r²SCAN near 300 K on 44 crystals that are bonded in three dimensions, it lay typically 13% above single crystals' measured values and 50% above polycrystals', and one in ten was off by a factor of 2. None of those was a metal or a magnet, or held hydrogen."}, "notes": ["The crystal is taken as perfectly ordered, and any mixing of its elements on one kind of site, as in a solid solution, would usually lower the conductivity, and greatly if their masses differ widely.", "The conductivity is a mean over directions, for the perfect lattice as it is at 0 K, whether or not that survives to this temperature.", "The force constants were fitted to the forces in 58 randomly displaced supercells, with Born charges found by perturbation theory with PBEsol+U, on the crystal as relaxed in that, with a U of 4 eV on Ce.", "The forces are those of the ferromagnetic state that was calculated, at 0 K. Heat that the spins carry is left out, and so is their scattering of phonons. That scattering would lower the lattice's part, above all where the spins are disordered. In our test at 300 K, MnF₂, MnO and MnTe, and NiO and Fe₂O₃ with a U, came out at 0.7 to 1.4 times their measured conductivities, but Cr₂O₃ at 3.4 times.", "The strongest bonds set the cubic forces' share, which says little of a loosely held atom.", "The carriers' medians are weighted by the heat that each mode carries, and that of the free path needn't be the product of the other two. These medians follow whichever modes still carry the heat, so more scattering can raise them.", "Branches are counted from the lowest at each wavevector.", "The phonons' mesh has 225 wavevectors, and a listed mode's share of the heat is that of all its equivalent wavevectors together. The modes nearest Γ also stand for the longer waves that the mesh misses, so their shares, and those of the lowest frequencies, depend on the mesh.", "Tunnelling between branches is in the conductivity, and is left out of the shares of the heat and of the medians.", "An element's sites are numbered in the order in which the structure lists them.", "The heat capacity and the diffusivity too are the vibrations' alone.", "Wavevectors q are in the reciprocal axes of the conventional cell.", "The remaining notes are on the crystal's structure and ground state.", "r²SCAN leaves the 4f electron of trivalent Ce at the Fermi level, which can make an insulator a metal. A partly filled 4f shell has several states in r²SCAN, and a calculation can end in one that is up to 0.1 eV per atom above the lowest.", "r²SCAN can choose the wrong magnetic order, or give one to a crystal that really has none."], "caution": "Some of these results are doubtful; see the notes after them.", "structure": {"cell": {"a": 10.173, "c": 6.102}, "sites": [["Ce", "6c", 0.1392, 0.3757, 0], ["Zn", "2a", 0, 0, 0.0753], ["Al", "2b", "1/3", "2/3", 0.4187], ["S", "2b", "1/3", "2/3", 0.7839], ["S", "6c", 0.0957, 0.2506, 0.5396], ["S", "6c", 0.1018, 0.5816, 0.2702]], "relaxed_in": "r²SCAN", "starting_structure": "a calculated one from the Materials Project"}, "values": {"conductivity_W_per_m_K": 1.6, "conductivity_by_axis_W_per_m_K": {"a": 1.4, "b": 1.4, "c": 2.0}, "isotopically_pure_conductivity_W_per_m_K": 1.6, "conductivity_in_100_nm_grains_W_per_m_K": 1.2, "conductivity_by_axis_within_one_100_nm_grain_W_per_m_K": {"a": 1.0, "b": 1.0, "c": 1.5}, "frequency_below_which_heat_is_carried_in_100_nm_grains_cm-1": {"50%": 44, "90%": 116}, "percent_of_heat_by_the_lowest_three_branches_in_100_nm_grains": 62, "lattice_thermal_diffusivity_mm2_per_s": 0.99, "isochoric_heat_capacity_MJ_per_m3_K": 1.65, "heat_carriers": {"median_free_path_nm": 31, "median_speed_km_per_s": 2.3, "median_lifetime_ps": 12, "percent_of_heat_capacity_that_carries_half_the_heat": 0.51}, "frequency_below_which_heat_is_carried_cm-1": {"50%": 36, "90%": 95}, "percent_of_heat_by_frequency_cm-1": {"0 to 20": 6, "20 to 40": 52, "40 to 60": 19, "60 to 80": 11, "80 to 100": 4, "100 to 120": 3, "120 to 140": 1, "140 to 160": 1, "over 160": 5}, "percent_of_heat_by_branch": {"1": 25, "2": 27, "3": 20, "4": 3, "5": 2, "6": 2, "7 to 72": 20}, "modes_that_carry_the_most_heat": [{"branch": 2, "at": "q = (1/5, 0, 0)", "equivalent_wavevectors": 6, "frequency_cm-1": 22, "speed_km_per_s": 2.7, "lifetime_ps": 38, "percent_of_heat": 7.3}, {"branch": 3, "at": "q = (1/5, 0, 0)", "equivalent_wavevectors": 6, "frequency_cm-1": 36, "speed_km_per_s": 4.0, "lifetime_ps": 17, "percent_of_heat": 7.2}, {"branch": 3, "at": "q = (1/5, 0, 1/9)", "equivalent_wavevectors": 12, "frequency_cm-1": 44, "speed_km_per_s": 3.6, "lifetime_ps": 11, "percent_of_heat": 6.6}, {"branch": 2, "at": "q = (1/5, 0, 1/9)", "equivalent_wavevectors": 12, "frequency_cm-1": 27, "speed_km_per_s": 2.6, "lifetime_ps": 23, "percent_of_heat": 6.6}, {"branch": 1, "at": "q = (1/5, 0, 0)", "equivalent_wavevectors": 6, "frequency_cm-1": 20, "speed_km_per_s": 2.6, "lifetime_ps": 33, "percent_of_heat": 6.2}, {"branch": 1, "at": "q = (1/5, 0, 1/9)", "equivalent_wavevectors": 12, "frequency_cm-1": 21, "speed_km_per_s": 2.1, "lifetime_ps": 26, "percent_of_heat": 5.0}, {"branch": 3, "at": "q = (0, 0, 1/9)", "equivalent_wavevectors": 2, "frequency_cm-1": 24, "speed_km_per_s": 3.8, "lifetime_ps": 36, "percent_of_heat": 3.9}, {"branch": 2, "at": "q = (0, 0, 1/9)", "equivalent_wavevectors": 2, "frequency_cm-1": 16, "speed_km_per_s": 2.6, "lifetime_ps": 57, "percent_of_heat": 2.9}], "heat_capacity_weighted_anharmonic_linewidth_percent_of_frequency": 1.9, "cubic_forces_at_classical_thermal_displacements_percent_of_harmonic": 18, "four_phonon_percent_of_heat_carrying_phonons_scattering": 7, "tunnelling_percent_of_conductivity": 12}, "ground_state": {"method": "r²SCAN", "program": "dft", "energy_above_hull_meV_per_atom": 17, "magnetic_order": "ferromagnetic", "kind_of_order_is_decided_in_this_method": false}, "notes_on_the_results": {"notes": ["The conductivity would be 7% higher without four-phonon scattering, and unchanged in the relaxation-time approximation.", "Our own correction for the longest sound waves, which phono3py's mesh samples poorly, gives 17% of the conductivity.", "The grains' walls are taken to scatter every phonon. The conductivity in grains includes 0.20 W/(m K) of tunnelling, which was calculated again with the walls' scattering added to the modes' widths. The values by axis within one grain include tunnelling.", "Tunnelling isn't calculated again for the mean values without four-phonon scattering and with one isotope of each element, but is held at 0.20 W/(m K).", "By the fitted force constants, the lowest optical mode at Γ is 45 cm⁻¹, with 59% of its kinetic energy on Zn, 30% on Ce and 11% on S; and the lowest mode of the waves that double the cell, at M, is 39 cm⁻¹, with 58% of its kinetic energy on Zn, 24% on Ce and 18% on S (15% on S2). Under 40 cm⁻¹ the fit can be off by tens of cm⁻¹, and can hide a weak instability. A mode can be low because its atoms are heavy, so these shares needn't show which atom is held most loosely.", "The fitted force constants give no imaginary phonon.", "Its stability wasn't tested further by a spectrum from frozen waves.", "The remaining notes are on the crystal's structure and ground state.", "The crystal's relaxation moved far from the starting structure.", "The magnetic order is undecided, since the lowest states are too close to rank with confidence.", "Beside the open 4f shell of trivalent Ce, the gap in r²SCAN usually opens at the 4f levels, and one of this size was typically a third of HSE06's in our tests."]}, "run_times": {"this_property": ["Drawing of randomly displaced supercells: 2 s on 4 vCPUs (AMD EPYC).", "r²SCAN single point, 62 runs (spin-polarised): from 78 s (72 atoms, 3 k-points) to 22 min (120 atoms, 12 k-points) on 16 vCPUs, summing to 5.2 h.", "PBEsol+U single point, with its SCF unconverged (24 atoms, 36 k-points, spin-polarised): 7.1 min on 16 vCPUs (AMD EPYC).", "PBEsol+U single point, 2 runs (24 atoms, spin-polarised): 89 s (112 k-points) and 7.8 min (36 k-points) on 16 vCPUs (AMD EPYC).", "PBEsol+U single point, 3 runs (24 atoms, spin-polarised): from 35 s (16 k-points, light settings) to 89 s (36 k-points) on 4 vCPUs (AMD EPYC), summing to 2.8 min.", "PBEsol+U search for the lowest filling of the orbitals, 2 runs (24 atoms, 12 k-points, spin-polarised, light settings): 49 s to 7.8 min each on 4 vCPUs (AMD EPYC).", "PBEsol+U relaxation (24 atoms, 36 k-points, spin-polarised, 9 steps): 5.8 min on 16 vCPUs (AMD EPYC).", "PBEsol+U single point with band energies, 3 runs (24 atoms, 112 k-points, spin-polarised): from 1.7 min (bands at 37 k-points) to 2.0 min (bands at 27 k-points) on 16 vCPUs, summing to 5.3 min.", "PBEsol+U DFPT permittivity and Born charges with their ground state (24 atoms, 45 k-points, 288-point k-mesh for the field's response in a reduced basis, spin-polarised): 7.2 min on 32 vCPUs (Intel Xeon).", "phono3py and FourPhonon, phonon Boltzmann transport with three-phonon scattering and randomly sampled four-phonon processes, after a fit of force constants to given forces (24 atoms, 225 three-phonon q-points): 3.4 min on 16 vCPUs (AMD EPYC).", "Together these used 96 vCPU-hours."]}}